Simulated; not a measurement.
{"formula": "YScMn2Ge2C", "space_group": "Cm", "property": "Bader charges", "method": {"name": "r²SCAN, with Bader's analysis of the density", "program": "our DFT code", "known_error": "In our tests on over 100 crystals, our DFT code's and VASP's mean charges of an element differed by 0.01 e in the median, and by about 0.3 e at most, in perchlorates, where our DFT code's match a calculation with all the electrons."}, "notes": ["A Bader charge is not an oxidation state: in a salt it's usually smaller, and in an alloy it also counts how the atoms share the space.", "Our own script averages the atoms' charges, and gives any maximum of the density on a bond between two like atoms of a non-metal or metalloid to those atoms.", "Electrons between the atoms, as in an electride, count as an atom's unless the density has a maximum there.", "The remaining notes are on the crystal's structure and ground state.", "r²SCAN can give a metal moments that are too large, or that the real one lacks, and can choose the wrong order."], "structure": {"cell": {"a": 10.805, "b": 3.771, "c": 6.937, "beta": 126.14}, "sites": [["Y", "2a", 0, 0, 0], ["Sc", "2a", 0.1273, 0, 0.5612], ["Mn", "2a", 0.3659, 0, 0.2062], ["Mn", "2a", 0.7651, 0, 0.366], ["Ge", "2a", 0.4193, 0, 0.6119], ["Ge", "2a", 0.7067, 0, 0.9458], ["C", "2a", 0.5689, 0, 0.2979]], "relaxed_in": "r²SCAN", "starting_structure": "a calculated one from the Open Quantum Materials Database"}, "values": {"mean_charges_e": {"Y": 1.72, "Sc": 1.65, "Mn": 0.44, "Ge": -1.21, "C": -1.83}, "mean_basin_volumes_Å3": {"Y": 14.8, "Sc": 11.5, "Mn": 13.0, "Ge": 23.4, "C": 15.1}}, "ground_state": {"method": "r²SCAN", "program": "our DFT code", "energy_above_hull_meV_per_atom": 31, "magnetic_order": "ferrimagnetic"}, "run_times": {"this_property": ["Our DFT code, r²SCAN single point with Bader charges (7 atoms, 756 k-points, spin-polarised): 64 s on 16 vCPUs (AMD EPYC)."]}}